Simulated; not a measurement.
{"formula": "Cu2Au8Al", "space_group": "C2/m", "property": "relaxed structure and formation energy", "method": {"name": "r²SCAN", "program": "our DFT code", "known_error": "On alloys and other crystals with few anions or none in our tests, it missed measured formation enthalpies by 0.05 eV per atom and volumes by 1.5% on average. Its competing phases and elements may have used any of our builds. Put on one zero, their energies agreed within 0.13 meV per atom in nine of ten, but about one magnetic run in fifty ended in another state."}, "notes": ["A learned potential took the relaxation's first steps, and DFT finished it. No distortion of lower symmetry was looked for, except any that an order of spins or orbitals brings, so the crystal may be unstable against one.", "The values with spin–orbit coupling rest on a further run, with no atom moved. All the others leave it out. In our tests on six compounds, our DFT code and VASP differed by 0.01 eV per atom on average in the coupling's effect on the formation energy.", "The hull is built from a list of measured and predicted phases of these elements, in the same method. Most of those were relaxed by a learned potential and then loosely by DFT, which in a few left the potential's cell as it was.", "In our tests the cohesive energies of 22 transition metals missed by 0.4 eV per atom on average, and a compound carries its elements' errors in proportion.", "The states at the Fermi level are averaged over about 0.1 eV.", "A label such as Au1 counts that element's sites, in the structure's order.", "The formation energy is relative to fcc Cu, fcc Au and fcc Al.", "Our list of phases has no other structure of this formula, so none was compared."], "values": {"formation_energy_eV_per_atom": -0.094, "energy_above_hull_meV_per_atom": 30, "cohesive_energy_eV_per_atom": 3.62, "band_gap_eV": 0.0, "states_at_fermi_level_per_eV_per_atom": 0.27, "unenhanced_sommerfeld_coefficient_mJ_per_K2_per_mol_of_atoms": 0.63, "density_g_per_cm3": 16.1, "volume_Å3_per_atom": 16.22, "magnetic_order": "none", "formation_energy_with_spin_orbit_eV_per_atom": -0.104, "band_gap_with_spin_orbit_eV": 0.0, "states_at_fermi_level_with_spin_orbit_per_eV_per_atom": 0.28, "dimensions_of_bonding": 3, "is_polar": false, "nearest_neighbours_Å": {"Cu–Au": 2.66, "Au–Al": 2.68}, "neighbours": {"Cu": "10 Au at 2.66 to 2.97 Å and 2 Cu at 3.07 Å [cuboctahedron]", "Au1": "3 Cu (2 at 2.70 and 1 at 2.76 Å), 1 Al at 2.78 Å and 8 Au at 2.83 to 3.13 Å", "Au2": "1 Al at 2.68 Å, 3 Cu (1 at 2.70 and 2 at 2.97 Å) and 8 Au at 2.81 to 2.89 Å [cuboctahedron]", "Au3": "3 Cu (1 at 2.66 and 2 at 2.74 Å), 7 Au at 2.83 to 2.92 Å and 2 Al at 2.94 Å [cuboctahedron]", "Au4": "1 Cu at 2.73 Å, 9 Au at 2.81 to 3.06 Å and 2 Al at 2.90 Å [cuboctahedron]", "Al": "12 Au at 2.68 to 2.94 Å [cuboctahedron]"}, "shortest_distances_of_other_pairs_Å": {"Cu–Al": 3.85}, "lowest_mixture_of_other_formulas": [{"formula": "CuAu6Al", "space_group": "I4/mmm", "share_of_atoms": 0.727, "formation_energy_eV_per_atom": -0.153, "structure_is_by_analogy": true}, {"formula": "CuAu2", "space_group": "I4/mmm", "share_of_atoms": 0.273, "formation_energy_eV_per_atom": -0.046, "structure_is_from": "Alexandria"}], "energy_above_that_mixture_meV_per_atom": 30}, "structure": {"cell": {"a": 14.035, "b": 4.173, "c": 6.456, "beta": 109.28}, "sites": [["Cu", "4i", 0.2803, 0, 0.3589], ["Au", "4i", 0.1017, 0, 0.4502], ["Au", "4i", 0.1765, 0, 0.9244], ["Au", "4i", 0.3511, 0, 0.7952], ["Au", "4i", 0.4571, 0, 0.2675], ["Al", "2a", 0, 0, 0]], "relaxed_in": "r²SCAN", "before_relaxation": {"source": "a calculated one from the Alexandria database", "space_group": "C2/m", "cell": {"a": 14.036, "b": 4.274, "c": 6.551, "beta": 109.84}, "sites": [["Cu", "4i", 0.2789, 0, 0.3626], ["Au", "4i", 0.1008, 0, 0.4495], ["Au", "4i", 0.1768, 0, 0.9265], ["Au", "4i", 0.353, 0, 0.7976], ["Au", "4i", 0.4551, 0, 0.2698], ["Al", "2a", 0, 0, 0]]}}, "notes_on_the_results": {"notes": ["No lower state came from starting with parallel or opposed spins."]}, "run_times": {"relaxation_and_ground_state": ["The learned potential PET-MAD, first guess at the structure, which DFT may not use (11 atoms): 13 s on 4 vCPUs (AMD EPYC).", "Our DFT code, r²SCAN single point, 4 runs (11 atoms): from 13 s (200 k-points, light settings) to 20 s (240 k-points, light settings) on 4 vCPUs (AMD EPYC), summing to 67 s.", "Our DFT code, r²SCAN single point, 9 runs: from 9 s (11 atoms, 200 k-points, spin-polarised, light settings) to 46 s (22 atoms, 120 k-points, spin-polarised, light settings) on 16 vCPUs (AMD EPYC), summing to 2.8 min.", "Our DFT code, r²SCAN relaxation, 2 runs (11 atoms): 13 s (225 k-points, 6 steps) and 26 s (560 k-points, 5 steps) on 16 vCPUs (AMD EPYC).", "Our DFT code, r²SCAN single point with band energies (11 atoms, 270 k-points, bands at 366 k-points): 18 s on 16 vCPUs (AMD EPYC).", "Our DFT code, r²SCAN single point with density of states (11 atoms, 135 k-points, 1,080-point k-mesh for the density of states): 14 s on 16 vCPUs (AMD EPYC).", "Our DFT code, r²SCAN+SOC single point with density of states (11 atoms, 135 k-points, 1,080-point k-mesh for the density of states): 57 s on 16 vCPUs (AMD EPYC).", "Together these used 85 vCPU-minutes."]}}